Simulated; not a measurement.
{"formula": "HfNb3Sn2C2", "space_group": "P3m1", "property": "Mössbauer parameters", "of": {"nucleus": "119Sn"}, "method": {"name": "r²SCAN", "program": "dft", "known_error": "In our tests its isomer shifts missed 27 measured ones by 0.12 mm/s on average, and its splittings were typically a quarter off, and too large for tin(II)."}, "notes": ["The parameters are for atoms at rest. Velocities are for the γ ray of 23.87 keV. The splitting has the sign of eQVzz, for the excited level's tabulated quadrupole moment Q of −132 mb (Stone, IAEA, INDC(NDS)-0833, 2021). A site's number counts its element's sites in the structure's order.", "The isomer shift is against CaSnO₃ or SnO₂, from the density at the nucleus by a straight line that is fitted to the measured shifts of 27 sites. How well it ranks similar crystals hasn't been tested.", "Spin–orbit coupling is left out, which can move the gradients at and beside Hf and Sn. In our tests it moved some heavy elements' by next to nothing, and Bi's in Bi₂Se₃ by over half.", "The remaining notes are on the crystal's structure and ground state.", "r²SCAN puts grey tin, the reference for Sn, about 0.1 eV per atom too far below white tin, the metal (against the real difference in Mehl et al., arXiv:2010.07168). So a metal's formation energy can be about 0.1 eV too high for each Sn atom, as our fit to measured intermetallics also finds, with a wide scatter. That changes its energy above the hull only where elemental Sn is a competing phase."], "structure": {"cell": {"a": 3.265, "c": 14.03}, "sites": [["Hf", "1a", 0, 0, 0], ["Nb", "1a", 0, 0, 0.3359], ["Nb", "1b", "1/3", "2/3", 0.4982], ["Nb", "1b", "1/3", "2/3", 0.827], ["Sn", "1a", 0, 0, 0.6629], ["Sn", "1b", "1/3", "2/3", 0.1718], ["C", "1c", "2/3", "1/3", 0.417], ["C", "1c", "2/3", "1/3", 0.9123]], "relaxed_in": "r²SCAN", "starting_structure": "a calculated one from the Open Quantum Materials Database"}, "values": {"sites": {"Sn1": {"isomer_shift_mm_per_s": 1.97, "quadrupole_splitting_mm_per_s": 2.17, "Vzz_1e21_V_per_m2": -26.1, "asymmetry": 0, "Vzz_axis": "along c"}, "Sn2": {"isomer_shift_mm_per_s": 1.97, "quadrupole_splitting_mm_per_s": 2.16, "Vzz_1e21_V_per_m2": -26.1, "asymmetry": 0, "Vzz_axis": "along c"}}, "mean_isomer_shift_mm_per_s": 1.97}, "ground_state": {"method": "r²SCAN", "program": "dft", "energy_above_hull_meV_per_atom": 9, "magnetic_order": "none"}, "notes_on_the_results": {"notes": ["By Löwdin's projections, Sn1's valence shell holds 1.37 s and 2.77 p electrons, of which the p orbital along the axis of Vzz holds 1.15 electrons, and the two across it 0.81 each on average; Sn2's valence shell holds 1.37 s and 2.80 p electrons, of which the p orbital along the axis of Vzz holds 1.16 electrons, and the two across it 0.82 each on average. These counts move charge from anions to cations, so they compare only between sites with like neighbours, and to about 0.03 electron. In our tests such counts followed large changes of a gradient, but not always those of about 10%. In a few test crystals an s electron was worth about +3.6 mm/s of shift, and a p electron −0.4."]}, "run_times": {"this_property": ["r²SCAN single point with electric field gradients, 2 runs (8 atoms): 15 s (1,805 k-points) and 35 s (3,528 k-points) on 16 vCPUs (AMD EPYC).", "r²SCAN single point (8 atoms, 900 k-points): 40 s on 4 vCPUs (AMD EPYC).", "Together these used 16 vCPU-minutes."]}}